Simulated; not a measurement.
{"formula": "BeTe", "space_group": "F-43m", "property": "point defect", "of": {"defect": "Al on Be's site"}, "method": {"name": "HSE06 supercell at one k-point, with the atoms held where r²SCAN left them after a search in PBEsol, and corrected for its size", "program": "VASP 6.6.1, with our DFT code for the band gap and the permittivities, and pydefect 0.10.1 for the correction", "known_error": "Twenty donors' levels were 0.13 eV from measured ones on average, but the eight deeper than 0.1 eV were 0.3 off and the worst 1.2."}, "notes": ["Charges from +1 to −1 were calculated, in a supercell of 54 atoms whose images lie 12.0 Å apart. There, at one mean-value k-point, away from Γ, VASP relaxed ten defect structures with PBEsol, and then, with r²SCAN, the best at each charge that the defect held. A relaxation stops, often at its first step in the second functional, once it is predicted to gain under 4 meV more in the first or 8 meV in the second, and that gain is counted. One that runs out of steps may have up to 50 meV left. The size correction (after Kumagai and Oba) uses a static permittivity of 8.2.", "Only the nearest neighbours are listed, so longer bonds may be left out.", "The remaining notes are on the crystal's structure and ground state.", "The gap in r²SCAN is typically 20 to 30% too narrow, by our tests.", "With spin–orbit coupling a gap in r²SCAN is usually too narrow, so it needn't be nearer the real one than the gap without."], "caution": "Some of these results are doubtful; see the notes after them.", "values": {"host_band_gap_eV": 2.7, "stable_charges": [1, -1], "transition_levels": [{"charges": "+1/-1", "above_valence_band_eV": 2.5, "below_conduction_band_eV": 0.2}]}, "structure": {"cell": {"a": 5.658}, "sites": [["Be", "4a", 0, 0, 0], ["Te", "4c", 0.25, 0.25, 0.25]], "relaxed_in": "r²SCAN", "starting_structure": "a calculated one from the Materials Project"}, "ground_state": {"method": "r²SCAN", "program": "our DFT code", "energy_above_hull_meV_per_atom": 0, "magnetic_order": "none"}, "notes_on_the_results": {"notes": ["VASP then ran HSE06 on four of the defect's structures and on the perfect cell, with the atoms held. Those are the states that were stable in r²SCAN or might become so, and the hybrid hasn't tested any other charge. The valence-band top is the perfect cell's highest level, moved by r²SCAN's step from its k-point to the true top, and the gap of 2.7 eV is HSE06's by our DFT code. These values leave out spin–orbit coupling, which narrows the ground state's gap by 0.29 eV.", "As the Fermi level rises through the gap, the defect's charge goes from +1 to −1. (+1/−1) lies 2.50 eV above the valence-band top and 0.20 eV below the conduction-band bottom. It takes more than one electron at once (negative U), and there the charge 0 lies 0.11 eV higher.", "Counting from the valence-band top, the study from r²SCAN's energies, in the same gap, has (+1/0) at 2.40 eV; (0/−1) unsettled at 2.65 eV. That study's energy at a charge of 0 isn't plain r²SCAN's, whose self-interaction tends to spread a carrier. The trapped electron's energy is taken from its orbital, as calculated in the same structure without that carrier. Not all of that study's levels are settled.", "At a charge of +1, it has 4 Te at 2.59 Å, where Be had 4 Te at 2.45 Å. At a charge of −1, it has 3 Be at 2.68 to 2.72 Å and 6 Te at 2.70 to 3.26 Å, where Be had 4 Te at 2.45 Å, and lies 1.8 Å off the site.", "HSE06 often makes so wide a gap too narrow, by a few tenths of an eV or, in the widest, by over 2 eV, so levels may lie further from one edge or both than is given, and one just inside the true gap may be missed."]}, "run_times": {"this_property": ["Our DFT code, r²SCAN single point (2 atoms, 6×6×6 k-mesh): 3 s on 4 vCPUs (Intel Xeon).", "Our DFT code, HSE06 single point (2 atoms, 6×6×6 k-mesh): 4 s on 16 vCPUs (Intel Xeon).", "Our DFT code, r²SCAN single point with band energies (2 atoms, 7×7×7 k-mesh, bands at 4 k-points): 6 s on 4 vCPUs (Intel Xeon).", "Our DFT code, r²SCAN DFPT Γ-point phonons, permittivity and Born charges with their ground state (2 atoms, 6×6×6 k-mesh, 6×6×6 k-mesh for the density and further k-points of its own for the field's response): 9 s on 4 vCPUs (Intel Xeon).", "pydefect, finite-size charge corrections, 15 runs: 2 to 3 s each on 4 vCPUs (AMD EPYC), summing to 31 s.", "Its runs, timed or not, include those on the perfect crystal, and the semilocal search for the defect's structures."]}}